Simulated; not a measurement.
{"formula": "Sc2CuZn", "space_group": "P4/mmm", "property": "electric field gradients and quadrupole couplings", "method": {"name": "r²SCAN", "program": "dft", "known_error": "In our tests on 74 crystals, 83 quadrupole couplings of various elements lay typically 10% from the measured ones, and within 25% four times in five, though small ones can be far off."}, "notes": ["The gradients are for atoms at rest. Vzz is the tensor's principal value of largest size. A coupling is the size of eQVzz/h, for the isotope's tabulated quadrupole moment Q (Stone, IAEA, INDC(NDS)-0833, 2021)."], "caution": "Some of these results are doubtful; see the notes after them.", "values": {"sites": {"Sc": {"Vzz_1e21_V_per_m2": 0.16, "asymmetry": 0.0, "isotope": "45Sc", "quadrupole_coupling_size_MHz": 0.875, "highest_NQR_line_MHz": 0.187}, "Cu": {"Vzz_1e21_V_per_m2": -0.04}, "Zn": {"Vzz_1e21_V_per_m2": -0.02}}}, "structure": {"cell": {"a": 3.281, "c": 6.579}, "sites": [["Sc", "2g", 0, 0, 0.2409], ["Cu", "1c", 0.5, 0.5, 0], ["Zn", "1d", 0.5, 0.5, 0.5]], "relaxed_in": "r²SCAN", "starting_structure": "a calculated one from the Alexandria database"}, "ground_state": {"method": "r²SCAN", "program": "dft", "energy_above_hull_meV_per_atom": 3, "magnetic_order": "none"}, "notes_on_the_results": {"notes": ["At Cu, a coarser mesh of k-points changes the gradient by 46%.", "By Löwdin's projections, Cu's d orbitals hold 9.68 electrons, and dxy + dx²−y² − (dxz + dyz)/2 − dz² is 0.00, with z along the axis of Vzz. These counts move charge from anions to cations, so they compare only between sites with like neighbours, and to about 0.03 electron. A positive imbalance makes Vzz more positive, but uneven p orbitals, which aren't counted, often outweigh it.", "At Sc and Zn, a coarser mesh of k-points may change the gradient by up to a quarter, or by 0.04 × 10²¹ V/m² where it is small.", "At Cu the asymmetry comes out as 0.00, with Vzz along c, and 63Cu's coupling and highest NQR line as 0.19 and 0.095 MHz. Only Vzz is given as a value, and it shows only that the gradient is near zero, since in a metal so small a one may be mostly the k-mesh's noise.", "At Zn the asymmetry comes out as 0.00, and 67Zn's coupling and highest NQR line as 0.048 and 0.014 MHz. Only Vzz is given as a value, and it shows only that the gradient is near zero, since in a metal so small a one may be mostly the k-mesh's noise."]}, "run_times": {"this_property": ["r²SCAN single point with electric field gradients (4 atoms, 13,824 k-points): 15 s on 16 vCPUs (AMD EPYC).", "r²SCAN single point with electric field gradients (4 atoms, 5,408 k-points): 26 s on 4 vCPUs (AMD EPYC).", "r²SCAN single point (4 atoms, 2,744 k-points): 16 s on 4 vCPUs (AMD EPYC).", "Together these used 6.8 vCPU-minutes."]}}